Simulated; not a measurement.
{"formula": "RaAuAmSe3", "space_group": "Cmcm", "property": "orbital make-up of the electronic states", "method": {"name": "r²SCAN+rVV10, with Löwdin's projections of the states", "program": "our DFT code", "known_error": "In our tests on 61 crystals, our DFT code and VASP agreed within 0.05 eV on a centre and 1 point on a share nine times in ten, but another choice of orbitals often changes a share by 10 to 60% of itself, and typically moves a centre by 0.1 eV, or by 0.3 for an early metal's d and 0.7 for a metal's p."}, "notes": ["Our DFT code projects the states on free atoms' orbitals, made orthogonal by Löwdin's method, and our own script averages over energy, so counts and shares are approximate.", "A shell's centre is the mean energy of the middle 80% of its filled states, over all its element's atoms, and its marks are the means around their 10% and 90% points. Its count includes its share of the bonds, so a formally empty shell has one too.", "Energies are from the Fermi level, and states are counted down to −12 eV, or −17 for Am 6d and Se 4p. A shell may have gaps between its marks, so its centre is a mean and needn't be a level. Weight in a distant band can pull a mark far out, and the centre too.", "In reality the 5f states of Am are much changed by spin–orbit coupling and by correlation, which are left out, so their figures are only a rough guide.", "Densities of states are of both spins, and are converged to about 5%, except beside narrow peaks and in dips. Those at the Fermi level are averaged over about 0.1 eV, so beside a steep edge they take in its tail.", "The rest of the states lies in shells that aren't named, such as most elements' outer s, or in no orbital, as between the atoms. Most metals' empty p shells aren't projected on, so their neighbours' counts and shares take in part of that weight.", "The empty d shell of Ra is projected on for the shares, and not for the counts.", "The d shells of Ra and Am are wide enough to take in part of the neighbours' states, so their weight in the filled states and at the Fermi level can be too high.", "These states are calculated without spin–orbit coupling, which would split Au 5d and Se 4p.", "The remaining notes are on the crystal's structure and ground state.", "Nearly all the compounds of Am and Ra from which the hull is built are copies of like elements' compounds, so a missing competing phase is likelier than usual.", "A partly filled 5f shell has several states in r²SCAN, and a calculation can end in one that is up to 0.1 eV per atom above the lowest, with another gap and another ranking of the magnetic orders. In our tests against measurement, r²SCAN bound trivalent americium too weakly, by about 0.8 eV for each Am atom, and tetravalent by 0.4. So it can make americium divalent where it really isn't.", "The ground state's moments on americium are the spins alone, without the orbital moments that spin–orbit coupling brings. In trivalent americium, the usual kind, the orbital moment cancels the spin, so americium may really have no moment.", "r²SCAN puts the filled 5f levels of americium too high and the empty ones too low, which can close a gap, and then makes its magnetic order unreliable.", "r²SCAN+rVV10 can give a metal moments that are too large, or that the real one lacks, and can choose the wrong order."], "values": {"filled_shells": {"Au 5d": {"electrons_per_atom": 9.6, "centre_eV": -4.01, "lower_mark_eV": -5.0, "upper_mark_eV": -1.5}, "Am 6d": {"electrons_per_atom": 2.1, "centre_eV": null, "lower_mark_eV": null, "upper_mark_eV": -1.4}, "Am 5f": {"electrons_per_atom": 6.5, "centre_eV": -0.75, "lower_mark_eV": -1.6, "upper_mark_eV": -0.3}, "Se 4p": {"electrons_per_atom": 4.8, "centre_eV": -2.65, "lower_mark_eV": -4.9, "upper_mark_eV": -1.0}}, "states_at_the_fermi_level_per_eV_per_atom": 0.57, "mean_states_per_eV_per_atom_in_ranges_from_the_fermi_level": {"−1.5 to 0 eV": 1.15, "−0.3 to 0 eV": 0.6, "0 to 0.3 eV": 0.41, "0 to 1.5 eV": 0.11}, "shares_at_the_fermi_level_percent": {"Am 5f": 65, "Se 4p": 24, "Au 5d": 5, "Am 6d": 2, "Ra 6d": 2, "the rest": 2}, "states_at_the_fermi_level_per_eV_per_atom_of_its_element": {"Ra 6d": 0.067, "Au 5d": 0.16, "Am 6d": 0.083, "Am 5f": 2.23, "Se 4p": 0.27}}, "structure": {"cell": {"a": 4.288, "b": 14.525, "c": 10.761}, "sites": [["Ra", "4c", 0, 0.251, 0.25], ["Au", "4c", 0, 0.5372, 0.25], ["Am", "4a", 0, 0, 0], ["Se", "4c", 0, 0.9264, 0.25], ["Se", "8f", 0, 0.3621, 0.5508]], "relaxed_in": "r²SCAN+rVV10", "starting_structure": "a guess, made by putting other elements into another crystal's structure, with its cell estimated from like compounds, by learned potentials and a fit to DFT's volumes"}, "ground_state": {"method": "r²SCAN+rVV10", "program": "our DFT code", "energy_above_hull_meV_per_atom": 0, "magnetic_order": "ferromagnetic"}, "notes_on_the_results": {"notes": ["Part of Am 6d lies far down, among the s bands, which pull its lower mark down to −13.1 eV, and can pull its centre too, which comes out at −4.61 eV, so neither is given as a value.", "Within 1.5 eV of the Fermi level the density of states, per eV and atom and averaged over about 0.1 eV, is highest (2.10) at −0.85 eV. It stays above half of that from −0.97 to −0.43 eV. Unaveraged, it is under 0.002, as in a gap or a very light band, from about +0.67 to +1.47 eV."]}, "run_times": {"this_property": ["Our DFT code, r²SCAN+rVV10 single point with density of states, 2 runs (12 atoms, 324 k-points, 1,536-point k-mesh for the density of states, spin-polarised): 3.2 to 3.7 min each on 16 vCPUs (Intel Xeon).", "Of these, the runs added for the analysis of the shells (methods run: r²SCAN+rVV10) used 51 vCPU-minutes.", "Of these, the runs added for the analysis of the Fermi level (methods run: r²SCAN+rVV10) used 59 vCPU-minutes.", "A calculation may also rest on runs that weren't added for it."]}}